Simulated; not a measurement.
{"formula": "Sc2Ge2O7", "space_group": "C2/m", "property": "thermal expansion", "method": {"name": "harmonic phonons by finite displacements in r²SCAN", "program": "Our DFT code for the forces and phonopy 4.13 for the interpolation, with our own scripts for the force constants and sums", "known_error": "In our tests of r²SCAN, 11 of 136 crystals with a measured structure had an imaginary mode, and in 7 crystals whose lowest mode was at 20i to 73i cm⁻¹, VASP's lay within 9 cm⁻¹ of it."}, "notes": ["Wavevectors q are in the reciprocal axes of the conventional cell.", "The remaining notes are on the crystal's structure and ground state.", "The gap in r²SCAN is typically 20 to 30% too narrow, by our tests."], "caution": "Some of these results are doubtful; see the notes after them.", "values": {"mean_linear_expansion_at_300_K_1e-6_per_K": null}, "structure": {"cell": {"a": 6.569, "b": 8.696, "c": 4.921, "beta": 102.68}, "sites": [["Sc", "4g", 0, 0.3093, 0], ["Ge", "4i", 0.2369, 0, 0.4039], ["O", "2c", 0, 0, 0.5], ["O", "4i", 0.4128, 0, 0.7296], ["O", "8j", 0.2382, 0.1669, 0.2046]], "relaxed_in": "r²SCAN", "starting_structure": "a calculated one from the Open Quantum Materials Database"}, "ground_state": {"method": "r²SCAN", "program": "our DFT code", "energy_above_hull_meV_per_atom": 11, "magnetic_order": "none"}, "notes_on_the_results": {"notes": ["No expansion was calculated, since the quasi-harmonic approximation needs every phonon to be real.", "There are imaginary modes at 3 of the 9 wavevectors that were calculated. The lowest calculated mode is 44i cm⁻¹ at q = (1/2, 1/2, 1/2). It has 90% of its kinetic energy on O. O moves furthest. So the crystal would distort at 0 K, unless zero-point motion prevents it. Heat can make such a structure stable, which harmonic phonons can't show.", "The remaining notes are on the crystal's structure and ground state.", "The crystal lies 11 meV per atom above another structure of this formula, one from the Materials Project in space group Fd-3m."]}, "run_times": {"this_property": ["Our DFT code, r²SCAN single point, 23 runs (11 atoms, 128 k-points): 10 to 18 s each on 4 vCPUs (AMD EPYC), summing to 5.0 min.", "Our DFT code, r²SCAN single point, 104 runs: from 9 s (22 atoms, 64 k-points) to 34 s (44 atoms, 32 k-points) on 16 vCPUs (AMD EPYC), summing to 30 min.", "Our DFT code, r²SCAN DFPT permittivity and Born charges with their ground state (11 atoms, 80 k-points, further k-points of its own for the field's response): 8 s on 16 vCPUs (AMD EPYC).", "phonopy, phonon spectrum and thermal properties from given force constants (11 atoms): 10 s on 4 vCPUs (Intel Xeon).", "phonopy, phonon density of states from given force constants (11 atoms): 2 s on 4 vCPUs (AMD EPYC).", "Together these used 8.5 vCPU-hours."]}}